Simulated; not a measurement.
{"material": "amorphous Al₀.₈Hf₀.₂O₁.₆ on monolayer WS₂", "family": "amorphous insulators on monolayer channels", "design": {"channel": "WS2", "host": "Al", "guest": "Hf", "share": 0.2, "nitrogen": 0}, "what": "one cell of amorphous Al₀.₈Hf₀.₂O₁.₆", "formula": "Al36Hf9O72", "method": "Quenched from the melt with the learned potential PET-MAD, which also gave the vibrations, and relaxed with its cell in r²SCAN (our DFT code). The gap with vibrations is from one snapshot, so its difference from the gap at rest is noisy. A gap is at Γ. It passes over one filled level for every 20 anions, and up to as many empty ones that are spread over fewer than ten atoms. Our DFT code is version 0.2.0, and VASP is version 6.6.1, in our patched build r10. PET-MAD gives forces in two ways, as the gradient of its energy and by a quicker direct prediction, which needn't agree with it. This cell was quenched with the gradient, and the glasses in the method's own check against measurements with the direct forces. The optical permittivity is from r²SCAN in VASP.", "check_against_measurements": {"summary": "This method failed its check, against 20 barriers for holes by photoemission on MoS₂ and WS₂ of one or more layers. A change of insulator was 1.31 eV off (root mean square), where 0.5 was allowed and predicting no change gives 1.28. The values were 1.0 eV off, and the worst, one each of TiO₂ and ZnO, 2.5 eV. Three changes of channel on silica were 0.95 eV off, against 0.57. Six conduction edges by internal photoemission were from 0.4 eV too low to 1.4 eV too high. These figures are from before hydrogen was tethered to the anions in the melt. The channel's gap, which the barrier for electrons subtracts, is unchecked, as are the density, the permittivity and the bonds.", "properties": {}}, "caveats": ["By our own rule, a cell is partly crystallised if its cations' strongest Bragg peak is over half a perfect crystal's. Glassy ones have 0.15 to 0.4 of it, and some lie between.", "The hybrid's gaps of these glasses can miss those of real films by about 2 eV either way. Silica's is 9.9 eV against a measured 8.9 (Afanas'ev and Stesmans, 2000)."], "quench_ps": 13.8, "partly_crystallised": false, "density_g_cm3": 4.736, "optical_permittivity_zz": 3.08, "gap_ev": {"r2scan": 4.485, "hse06": 5.597, "dielectric_dependent_pbe0": 7.099, "dielectric_dependent_pbe0_with_vibrations": 6.89}, "cations": {"Al": {"anions_around": 4.722, "median_bond_angstrom": 1.821}, "Hf": {"anions_around": 6.222, "median_bond_angstrom": 2.104}}, "largest_force_left_ev_angstrom": 0.033, "structure_from_learned_potential": {"lattice_angstrom": [[10.962, 0.0, 0.0], [0.0, 10.962, 0.0], [0.0, 0.0, 10.962]], "sites_fractional": [["O", 0.6302, 0.1126, 0.7232], ["O", 0.9949, 0.2286, 0.1009], ["O", 0.4297, 0.8936, 0.9926], ["O", 0.7649, 0.673, 0.2182], ["O", 0.6524, 0.4471, 0.3349], ["O", 0.5945, 0.2546, 0.1214], ["O", 0.013, 0.4378, 0.663], ["Al", 0.9099, 0.8153, 0.6511], ["O", 0.1205, 0.7505, 0.3824], ["O", 0.9314, 0.9469, 0.7427], ["O", 0.5615, 0.0918, 0.9545], ["O", 0.6434, 0.51, 0.087], ["O", 0.9614, 0.251, 0.79], ["O", 0.8135, 0.0202, 0.3473], ["Al", 0.9216, 0.6548, 0.8381], ["O", 0.5069, 0.716, 0.2159], ["Al", 0.4182, 0.6745, 0.7096], ["Al", 0.1902, 0.721, 0.885], ["O", 0.2631, 0.5562, 0.307], ["Hf", 0.0494, 0.9197, 0.3856], ["O", 0.9182, 0.9164, 0.0587], ["Al", 0.0731, 0.278, 0.6681], ["Hf", 0.0625, 0.5667, 0.3575], ["Al", 0.2915, 0.1864, 0.6288], ["Al", 0.5884, 0.9249, 0.9917], ["O", 0.0328, 0.3857, 0.325], ["Al", 0.4142, 0.7175, 0.9906], ["O", 0.0694, 0.0947, 0.9278], ["O", 0.918, 0.8337, 0.4935], ["Al", 0.3398, 0.9248, 0.8589], ["Al", 0.9318, 0.193, 0.9442], ["Al", 0.8915, 0.3904, 0.7604], ["O", 0.5758, 0.7265, 0.9856], ["O", 0.6825, 0.8863, 0.8665], ["Hf", 0.9329, 0.7451, 0.0911], ["Hf", 0.1652, 0.1326, 0.1793], ["Al", 0.1083, 0.5675, 0.6651], ["O", 0.0181, 0.6974, 0.7024], ["O", 0.8004, 0.7098, 0.7261], ["O", 0.0375, 0.7084, 0.9386], ["Al", 0.7592, 0.9963, 0.777], ["O", 0.9065, 0.8385, 0.2647], ["Al", 0.6251, 0.4814, 0.7106], ["O", 0.7316, 0.9026, 0.6271], ["O", 0.1936, 0.3264, 0.8065], ["Al", 0.8319, 0.7384, 0.3701], ["O", 0.6837, 0.7678, 0.4373], ["O", 0.216, 0.5781, 0.7886], ["O", 0.4677, 0.6121, 0.4496], ["Al", 0.675, 0.7152, 0.8545], ["Al", 0.5075, 0.7535, 0.3706], ["Al", 0.2001, 0.1851, 0.8874], ["Al", 0.7733, 0.4782, 0.9775], ["O", 0.2588, 0.73, 0.0427], ["O", 0.659, 0.5571, 0.5735], ["O", 0.5679, 0.7288, 0.7177], ["O", 0.3995, 0.3736, 0.154], ["Al", 0.4994, 0.4454, 0.0515], ["O", 0.8228, 0.2642, 0.3066], ["O", 0.1728, 0.565, 0.5188], ["Al", 0.3042, 0.6453, 0.4554], ["Al", 0.321, 0.4014, 0.2871], ["O", 0.4044, 0.2462, 0.7256], ["O", 0.1816, 0.8855, 0.8363], ["O", 0.8965, 0.599, 0.4049], ["O", 0.8076, 0.6827, 0.9662], ["Al", 0.735, 0.5121, 0.2246], ["Al", 0.0734, 0.9984, 0.7984], ["O", 0.3832, 0.1184, 0.5138], ["O", 0.3316, 0.7427, 0.5941], ["O", 0.9034, 0.4993, 0.8725], ["O", 0.5909, 0.1421, 0.3669], ["O", 0.1785, 0.9619, 0.5056], ["Hf", 0.4186, 0.1931, 0.0646], ["O", 0.0404, 0.1188, 0.3405], ["Al", 0.107, 0.2635, 0.4182], ["O", 0.358, 0.7508, 0.8378], ["Al", 0.6791, 0.7197, 0.6024], ["O", 0.2334, 0.2375, 0.0391], ["O", 0.674, 0.8883, 0.1303], ["Hf", 0.3462, 0.4251, 0.8295], ["O", 0.1497, 0.931, 0.2202], ["O", 0.7421, 0.3619, 0.7099], ["O", 0.4047, 0.5503, 0.97], ["Hf", 0.2235, 0.7606, 0.2203], ["O", 0.3415, 0.0873, 0.1831], ["Al", 0.4831, 0.2298, 0.4503], ["O", 0.4705, 0.3339, 0.9319], ["O", 0.863, 0.4623, 0.1401], ["Al", 0.4804, 0.1162, 0.7935], ["O", 0.3411, 0.7884, 0.368], ["Al", 0.6981, 0.1801, 0.0011], ["O", 0.7883, 0.3121, 0.9653], ["O", 0.1641, 0.1182, 0.7166], ["O", 0.6669, 0.5407, 0.8519], ["O", 0.9852, 0.2329, 0.5277], ["O", 0.2228, 0.2671, 0.2998], ["O", 0.77, 0.1383, 0.5373], ["Al", 0.6867, 0.2341, 0.6328], ["Al", 0.5595, 0.4719, 0.4587], ["Al", 0.639, 0.7275, 0.1326], ["Al", 0.6826, 0.2036, 0.2478], ["O", 0.4548, 0.511, 0.7083], ["Al", 0.8171, 0.9645, 0.1768], ["O", 0.5131, 0.9068, 0.4491], ["O", 0.8045, 0.0977, 0.899], ["Hf", 0.3503, 0.9238, 0.5381], ["O", 0.3405, 0.0945, 0.8984], ["O", 0.1981, 0.2908, 0.5537], ["O", 0.7579, 0.1087, 0.1367], ["Hf", 0.6809, 0.9848, 0.4698], ["Al", 0.9323, 0.3327, 0.2048], ["O", 0.0678, 0.6535, 0.1874], ["O", 0.424, 0.3724, 0.4058], ["Al", 0.8841, 0.1638, 0.4204], ["O", 0.407, 0.9775, 0.7156], ["O", 0.579, 0.3195, 0.5513]]}, "structure_after_r2scan": {"lattice_angstrom": [[11.472, -0.158, -0.353], [-0.158, 10.644, -0.113], [-0.353, -0.113, 10.725]], "sites_fractional": [["O", 0.6087, 0.1443, 0.7388], ["O", 0.9896, 0.2199, 0.0963], ["O", 0.4336, 0.8956, 1.0], ["O", 0.7311, 0.6761, 0.2557], ["O", 0.6508, 0.4225, 0.332], ["O", 0.5853, 0.2757, 0.1276], ["O", 0.0115, 0.4161, 0.6718], ["Al", 0.9325, 0.8044, 0.6508], ["O", 0.1238, 0.7376, 0.3788], ["O", 0.9637, 0.9373, 0.7386], ["O", 0.5615, 0.0945, 0.9694], ["O", 0.6479, 0.5297, 0.0951], ["O", 0.9714, 0.2314, 0.8085], ["O", 0.8111, 0.025, 0.361], ["Al", 0.9249, 0.6561, 0.844], ["O", 0.4897, 0.7161, 0.1808], ["Al", 0.4368, 0.6811, 0.7073], ["Al", 0.2018, 0.7139, 0.878], ["O", 0.2475, 0.5457, 0.2965], ["Hf", 0.0595, 0.9103, 0.3827], ["O", 0.9125, 0.9778, 0.0634], ["Al", 0.0763, 0.2606, 0.6753], ["Hf", 0.0505, 0.5569, 0.3465], ["Al", 0.2883, 0.171, 0.6219], ["Al", 0.5865, 0.9229, 0.0018], ["O", 0.031, 0.3691, 0.3248], ["Al", 0.4265, 0.7109, 0.0034], ["O", 0.0944, 0.0695, 0.9408], ["O", 0.9378, 0.8278, 0.4916], ["Al", 0.3564, 0.9211, 0.8525], ["Al", 0.9439, 0.1297, 0.9548], ["Al", 0.9012, 0.3754, 0.78], ["O", 0.5831, 0.7358, 0.9788], ["O", 0.6788, 0.9018, 0.8774], ["Hf", 0.9625, 0.7997, 0.0787], ["Hf", 0.1607, 0.116, 0.1639], ["Al", 0.1054, 0.5482, 0.6625], ["O", 0.0124, 0.6715, 0.7005], ["O", 0.8086, 0.7296, 0.7229], ["O", 0.0507, 0.7311, 0.9317], ["Al", 0.7141, 0.0219, 0.7812], ["O", 0.9016, 0.8422, 0.2547], ["Al", 0.6341, 0.4912, 0.703], ["O", 0.7065, 0.9347, 0.6372], ["O", 0.1984, 0.327, 0.8109], ["Al", 0.8339, 0.7461, 0.3708], ["O", 0.7127, 0.7951, 0.4539], ["O", 0.216, 0.5716, 0.7852], ["O", 0.4607, 0.6103, 0.4194], ["Al", 0.685, 0.7327, 0.8573], ["Al", 0.4771, 0.752, 0.3379], ["Al", 0.2069, 0.1842, 0.8894], ["Al", 0.7662, 0.4876, 0.9817], ["O", 0.2694, 0.7076, 0.0347], ["O", 0.6526, 0.5728, 0.5626], ["O", 0.5784, 0.7424, 0.7145], ["O", 0.4, 0.3704, 0.1544], ["Al", 0.5173, 0.4263, 0.0612], ["O", 0.825, 0.275, 0.3281], ["O", 0.1647, 0.5526, 0.5141], ["Al", 0.2943, 0.6354, 0.4479], ["Al", 0.3139, 0.3923, 0.279], ["O", 0.393, 0.2578, 0.7152], ["O", 0.2052, 0.8747, 0.8284], ["O", 0.8866, 0.5861, 0.3804], ["O", 0.8278, 0.7131, 0.9714], ["Al", 0.7549, 0.515, 0.2557], ["Al", 0.0988, 0.9823, 0.7948], ["O", 0.3833, 0.1168, 0.5056], ["O", 0.3433, 0.7317, 0.5831], ["O", 0.9028, 0.4998, 0.8892], ["O", 0.586, 0.1552, 0.371], ["O", 0.1917, 0.9596, 0.5034], ["Hf", 0.4123, 0.1814, 0.0815], ["O", 0.0618, 0.0957, 0.3219], ["Al", 0.1075, 0.243, 0.4103], ["O", 0.3734, 0.7415, 0.8381], ["Al", 0.6842, 0.7404, 0.6042], ["O", 0.2397, 0.2346, 0.0447], ["O", 0.6753, 0.8914, 0.1432], ["Hf", 0.3521, 0.4282, 0.8219], ["O", 0.1246, 0.8972, 0.185], ["O", 0.7591, 0.3798, 0.7025], ["O", 0.4246, 0.5369, 0.9728], ["Hf", 0.2108, 0.7316, 0.202], ["O", 0.3284, 0.0677, 0.1872], ["Al", 0.4794, 0.2337, 0.4577], ["O", 0.4656, 0.3132, 0.9279], ["O", 0.8497, 0.4485, 0.1481], ["Al", 0.4795, 0.1697, 0.8253], ["O", 0.3266, 0.7838, 0.3488], ["Al", 0.693, 0.1935, 0.0083], ["O", 0.7255, 0.3348, 0.9457], ["O", 0.1695, 0.112, 0.7218], ["O", 0.6817, 0.5617, 0.8469], ["O", 0.995, 0.1982, 0.5264], ["O", 0.217, 0.2613, 0.2927], ["O", 0.7568, 0.1514, 0.5528], ["Al", 0.6805, 0.2502, 0.643], ["Al", 0.555, 0.4781, 0.4485], ["Al", 0.6365, 0.7108, 0.1326], ["Al", 0.6719, 0.2508, 0.2689], ["O", 0.4653, 0.5159, 0.7083], ["Al", 0.8065, 0.986, 0.1876], ["O", 0.5117, 0.8945, 0.4295], ["O", 0.7945, 0.1131, 0.8989], ["Hf", 0.3582, 0.9194, 0.5256], ["O", 0.3467, 0.0977, 0.8978], ["O", 0.1925, 0.2772, 0.5531], ["O", 0.7502, 0.1377, 0.1534], ["Hf", 0.6714, 0.9874, 0.4635], ["Al", 0.9219, 0.3139, 0.2049], ["O", 0.0498, 0.645, 0.1735], ["O", 0.4214, 0.3728, 0.4022], ["Al", 0.8637, 0.1691, 0.445], ["O", 0.3991, 0.9699, 0.703], ["O", 0.5737, 0.337, 0.563]]}, "run_times": ["r²SCAN and HSE06 on the channel in our DFT code, 2 runs (3 to 12 atoms): 22 to 28 s each on 16 vCPUs (AMD EPYC, Intel Xeon).", "melt and quench of the film with PET-MAD, 16 runs (142 atoms): 1,001 to 2,588 s each on 4 vCPUs (AMD EPYC, Intel Xeon).", "relaxation of the sheet on the film with PET-MAD and D3, 16 runs (178 atoms): 310 to 1,304 s each on 4 vCPUs (AMD EPYC, Intel Xeon).", "r²SCAN+rVV10 relaxation of the stack in our DFT code, 16 runs (178 atoms): 63 to 173 s each on 16 vCPUs (AMD EPYC, Intel Xeon).", "melt, quench and vibrations of the glass with PET-MAD, on its energy's gradient, 6 runs (117 atoms): 4,605 to 6,360 s each on 4 vCPUs (AMD EPYC).", "r²SCAN relaxation of the glass in our DFT code, 6 runs (117 atoms): 74 to 332 s each on 16 vCPUs (AMD EPYC).", "levels of the glass in our DFT code, once with HSE06 and twice with dielectric-dependent PBE0, 6 runs (117 atoms): 200 to 386 s each on 16 vCPUs (AMD EPYC)."]}